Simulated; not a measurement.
{"formula": "Er2Al3Si2", "space_group": "C2/m", "property": "orbital make-up of the electronic states", "method": {"name": "r²SCAN, with Löwdin's projections of the states", "program": "our DFT code", "known_error": "In our tests on 61 crystals, our DFT code and VASP agreed within 0.05 eV on a centre and 1 point on a share nine times in ten, but another choice of orbitals often changes a share by 10 to 60% of itself, and typically moves a centre by 0.1 eV, or by 0.3 for an early metal's d and 0.7 for a metal's p."}, "notes": ["Our DFT code projects the states on free atoms' orbitals, made orthogonal by Löwdin's method, and our own script averages over energy, so counts and shares are approximate.", "A shell's centre is the mean energy of the middle 80% of its filled states, over all its element's atoms, and its marks are the means around their 10% and 90% points. Its count includes its share of the bonds, so a formally empty shell has one too.", "Energies are from the Fermi level, and states are counted down to −17 eV. A shell may have gaps between its marks, so its centre is a mean and needn't be a level. Weight in a distant band can pull a mark far out, and the centre too.", "Densities of states are of both spins, and are converged to about 5%, except beside narrow peaks and in dips. Those at the Fermi level are averaged over about 0.1 eV, so beside a steep edge they take in its tail.", "The rest of the states lies in shells that aren't named, such as most elements' outer s, or in no orbital, as between the atoms. Most metals' empty p shells aren't projected on, so their neighbours' counts and shares take in part of that weight.", "The d shell of Er is wide enough to take in part of the neighbours' states, so its weight in the filled states and at the Fermi level can be too high.", "The remaining notes are on the crystal's structure and ground state.", "Er is calculated as trivalent, with its 4f electrons held in the core, so their moment and levels are left out. Its PAW file is pslibrary's, regenerated with an added f projector that was set by agreement with VASP."], "structure": {"cell": {"a": 10.047, "b": 4.005, "c": 6.55, "beta": 100.7}, "sites": [["Er", "4i", 0.3805, 0, 0.6774], ["Al", "2a", 0, 0, 0], ["Al", "4i", 0.3058, 0, 0.1324], ["Si", "4i", 0.093, 0, 0.6401]], "relaxed_in": "r²SCAN", "starting_structure": "a measured one from the Crystallography Open Database"}, "values": {"filled_shells": {"Er 5d": {"electrons_per_atom": 2.5, "centre_eV": -2.58, "lower_mark_eV": -7.2, "upper_mark_eV": -0.5}, "Al 3p": {"electrons_per_atom": 2.0, "centre_eV": -3.8, "lower_mark_eV": -8.8, "upper_mark_eV": -1.0}, "Si 3p": {"electrons_per_atom": 2.9, "centre_eV": -3.68, "lower_mark_eV": -7.3, "upper_mark_eV": -1.2}}, "states_at_the_fermi_level_per_eV_per_atom": 0.26, "mean_states_per_eV_per_atom_in_ranges_from_the_fermi_level": {"−1.5 to 0 eV": 0.4, "−0.3 to 0 eV": 0.31, "0 to 0.3 eV": 0.23, "0 to 1.5 eV": 0.35}, "shares_at_the_fermi_level_percent": {"Er 5d": 45, "Al 3p": 26, "Si 3p": 15, "the rest": 13}, "states_at_the_fermi_level_per_eV_per_atom_of_its_element": {"Er 5d": 0.42, "Al 3p": 0.16, "Si 3p": 0.14}}, "ground_state": {"method": "r²SCAN", "program": "our DFT code", "energy_above_hull_meV_per_atom": 0, "magnetic_order_without_4f_moments": "none"}, "notes_on_the_results": {"notes": ["Within 1.5 eV of the Fermi level the density of states, per eV and atom and averaged over about 0.1 eV, is highest (0.61) at the upper end of that range. Within 1.5 eV of the Fermi level it is lowest (0.20) at +0.60 eV."]}, "run_times": {"this_property": ["Our DFT code, r²SCAN single point with density of states (7 atoms, 600 k-points, 3,240-point k-mesh for the density of states): 21 s on 16 vCPUs (AMD EPYC)."]}}